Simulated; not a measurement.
{"formula": "PbInSe2", "space_group": "Cm", "property": "electric field gradients and quadrupole couplings", "method": {"name": "r²SCAN+rVV10", "program": "dft", "known_error": "In our tests on 74 crystals, 83 quadrupole couplings of various elements lay typically 10% from the measured ones, and within 25% four times in five, though small ones can be far off."}, "notes": ["The gradients are for atoms at rest. Vzz is the tensor's principal value of largest size. A coupling is the size of eQVzz/h, for the isotope's tabulated quadrupole moment Q (Stone, IAEA, INDC(NDS)-0833, 2021). A site's number counts its element's sites in the structure's order.", "Spin–orbit coupling is left out, which can move the gradients at and beside Pb and In. In our tests it moved some heavy elements' by next to nothing, and Bi's in Bi₂Se₃ by over half.", "We haven't compared a gradient at Pb1 and Pb2 with measurement, so the known error doesn't cover it.", "The remaining notes are on the crystal's structure and ground state.", "The ground state's two gaps alone don't show whether spin–orbit coupling has inverted the bands.", "Without spin–orbit coupling, the gap in r²SCAN+rVV10 of a compound of Pb, Bi or Po can be far wider than the real one, as it is in PbTe and Bi₂Te₃.", "With spin–orbit coupling a gap in r²SCAN+rVV10 is usually too narrow, unless the bands are inverted, so it needn't be nearer the real one than the gap without."], "structure": {"cell": {"a": 14.584, "b": 4.182, "c": 9.983, "beta": 129.58}, "sites": [["Pb", "2a", 0, 0, 0], ["Pb", "2a", 0.4095, 0, 0.3773], ["In", "2a", 0.1639, 0, 0.7858], ["In", "2a", 0.7892, 0, 0.6046], ["Se", "2a", 0.1263, 0, 0.4946], ["Se", "2a", 0.3863, 0, 0.0497], ["Se", "2a", 0.5498, 0, 0.7779], ["Se", "2a", 0.7461, 0, 0.3011]], "relaxed_in": "r²SCAN+rVV10", "starting_structure": "a calculated one from the Alexandria database"}, "values": {"sites": {"Pb1": {"Vzz_1e21_V_per_m2": -34.5, "asymmetry": 0.13}, "Pb2": {"Vzz_1e21_V_per_m2": 19.3, "asymmetry": 0.13}, "In1": {"Vzz_1e21_V_per_m2": -4.73, "asymmetry": 0.61, "Vzz_axis": "at 24° to its shortest bond (to Se)", "isotope": "115In", "quadrupole_coupling_size_MHz": 88.2, "highest_NQR_line_MHz": 14.2}, "In2": {"Vzz_1e21_V_per_m2": -16.0, "asymmetry": 0.15, "Vzz_axis": "at 29° to its shortest bond (to Se)", "isotope": "115In", "quadrupole_coupling_size_MHz": 299, "highest_NQR_line_MHz": 49.8}, "Se1": {"Vzz_1e21_V_per_m2": 9.2, "asymmetry": 0.08}, "Se2": {"Vzz_1e21_V_per_m2": 12.2, "asymmetry": 0.25}, "Se3": {"Vzz_1e21_V_per_m2": -16.5, "asymmetry": 0.75}, "Se4": {"Vzz_1e21_V_per_m2": 4.93, "asymmetry": 0.02}}}, "ground_state": {"method": "r²SCAN+rVV10", "program": "dft", "energy_above_hull_meV_per_atom": 46, "magnetic_order": "none"}, "notes_on_the_results": {"notes": ["By Löwdin's projections, In1's p orbital along the axis of Vzz holds 0.56 electrons, and the two across it 0.52 each on average; In2's p orbital along the axis of Vzz holds 0.64 electrons, and the two across it 0.43 each on average. These counts move charge from anions to cations, so they compare only between sites with like neighbours, and to about 0.03 electron. In our tests such counts followed large changes of a gradient, but not always those of about 10%."]}, "run_times": {"this_property": ["r²SCAN+rVV10 single point with electric field gradients (8 atoms, 180 k-points): 22 s on 4 vCPUs (AMD EPYC).", "r²SCAN+rVV10 single point (8 atoms, 180 k-points): 28 s on 4 vCPUs (AMD EPYC).", "Together these used 3.3 vCPU-minutes."]}}